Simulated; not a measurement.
{"formula": "RbScAu2Sb2", "space_group": "P-3m1", "property": "Mössbauer parameters", "of": {"nucleus": "197Au"}, "method": {"name": "r²SCAN+rVV10", "program": "dft", "known_error": "Those of linear gold(I) were 11 to 38% too small, and those of square-planar gold(III) up to 1.9 mm/s off, most of all where the measured one is near zero."}, "notes": ["Spin–orbit coupling is left out, which can move the gradients at and beside Au and Sb. In our tests it moved some heavy elements' by next to nothing, and Bi's in Bi₂Se₃ by over half.", "The line was fitted to shifts from −1.47 to +2.45 mm/s, so one outside that range may be further off."], "structure": {"cell": {"a": 4.554, "c": 9.119}, "sites": [["Rb", "1a", 0, 0, 0], ["Sc", "1b", 0, 0, 0.5], ["Au", "2d", "1/3", "2/3", 0.3511], ["Sb", "2d", "1/3", "2/3", 0.7189]], "relaxed_in": "r²SCAN+rVV10", "starting_structure": "a calculated one from the Alexandria database"}, "values": {"sites": {"Au": {"isomer_shift_mm_per_s": null, "quadrupole_splitting_mm_per_s": 3.29, "Vzz_1e21_V_per_m2": 31.0, "asymmetry": 0, "Vzz_axis": "along c"}}}, "ground_state": {"method": "r²SCAN+rVV10", "program": "dft", "energy_above_hull_meV_per_atom": 0, "magnetic_order": "none"}, "notes_on_the_results": {"notes": ["The parameters are for atoms at rest. Velocities are for the γ ray of 77.3 keV. The splitting has the sign of eQVzz, for the ground level's tabulated quadrupole moment Q of +547 mb (Stone, IAEA, INDC(NDS)-0833, 2021).", "At Au the isomer shift comes out as +3.44 mm/s.", "By Löwdin's projections in the DFT code, Au's d orbitals hold 9.67 electrons, and dxy + dx²−y² − (dxz + dyz)/2 − dz² is −0.10, with z along the axis of Vzz. These counts move charge from anions to cations, so they compare only between sites with like neighbours, and to about 0.03 electron. A positive imbalance makes Vzz more positive, but uneven p orbitals, which aren't counted, often outweigh it.", "The isomer shift is against a source in Pt, from the density at the nucleus by a straight line that is fitted to the measured shifts of 12 sites. It misses those by nearly a fifth of their range, so the shift isn't given as a value."]}, "run_times": {"this_property": ["r²SCAN+rVV10 single point with electric field gradients (6 atoms, 2,916 k-points): 2.1 min on 4 vCPUs (Intel Xeon).", "r²SCAN+rVV10 single point with electric field gradients on a coarser k-mesh as a check (6 atoms, 1,344 k-points): 28 s on 4 vCPUs (Intel Xeon).", "r²SCAN+rVV10 single point (6 atoms, 576 k-points): 26 s on 4 vCPUs (Intel Xeon).", "Together these used 12 vCPU-minutes."]}}